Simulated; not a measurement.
{"property": "XPS core-level shifts at a defect", "host": "α-Al₂O₃", "formula": "Al2O3", "space_group": "R-3c", "defect": "Hf on a site of Al next to Si on a site of Al", "symbol": "Hf_Al–Si_Al(-2)", "charge": -2, "series": ["Core-level shifts of Si in α-Al₂O₃", "Core-level shifts of Hf in α-Al₂O₃", "Core-level shifts of the host's atoms around a guest on a site of Al next to Si on a site of Al in α-Al₂O₃"], "method": "Every value is calculated by DFT, and not measured, in the plane-wave PAW program VASP 6.6.1. The cell has 190 sites, on a lattice from r²SCAN in our DFT code, with one mean-value k-point, a cutoff of 410 eV and the PAW files Al_GW, Hf_sv_GW, O and Si_GW. The start is the lowest state of this charge in an earlier search of many sites, shapes and spins, in r²SCAN and HSE06. Its relaxation is in the meta-GGA r²SCAN, as a closed shell. That state's bonds, charges and core levels are used to choose at most three atoms, within 5.5 Å of the defect. On that structure, r²SCAN, the screened hybrid HSE06 and the GGA PBEsol give each one's binding energy as the difference of two total energies (ΔSCF), without and with a whole core hole. Its electron leaves the cell, the valence electrons relax, and the atoms and the other core electrons are held. The hole has no spin, and there is no spin–orbit coupling. Such an energy holds a constant of the PAW file, so only its shift is given, from a reference in the same supercell. Our own code aligns each cell with the perfect one by its far atoms' core levels, and takes out the potential of a charged defect's images, as Kumagai and Oba's point charges (Phys. Rev. B 89, 195205) in the crystal's calculated static permittivity. Bader charges are from critic2, with the smooth valence density summed in the whole density's basins, so they can differ from all-electron ones. The warm-ups start from neutral atoms' density, which in a charged cell draws a harmless warning from VASP's mixer (BRMIX).", "definitions": "A positive shift is to a higher binding energy. It's that between two peaks of one sample, with one Fermi level, in the limit of few defects. A defect that moves the Fermi level also moves all the peaks together, which isn't counted. A charged defect's own potential is counted, with no screening by free carriers or by a nearby defect of the other sign. The initial-state part is from the Kohn–Sham core level in the ground state, and the screening part is the rest, which is negative where the electrons screen the hole better than at the reference. The final state is the one that an SCF with a closed shell reached, and there are no satellites, widths or intensities. Few atoms lie beside a dilute defect, so a shift doesn't show that its peak could be seen. A small v is a vacancy.", "lab_check": "This method missed its lab check, whose mark was a mean miss of 25%. On 36 shifts of a host's atom with one or two known bonds changed, r²SCAN's mean miss was 0.63 eV, or 56% of the measured shifts' mean size (59% in HSE06 and 52% in PBEsol). Of the 34 that were measured at 0.3 eV or more, it gave 33 the right sign and 1 almost no shift, but it gave the smaller shift of Si–H in silicon the wrong sign. All are lines of O, C, Si, Ge or As, so no metal's line was checked, and none was measured at a lone defect in a bulk crystal. They are of the same bond at a surface, at an interface or in a film, where its strain, screening and charge differ. Our shift was too large in 13 of the 14 where our defect was charged (mostly O–H), and too small in 15 of the 22 where it was neutral. On 6 shifts between two forms of a guest, mostly in heavily doped or implanted samples, r²SCAN's mean miss was 2.55 eV (89%), with every sign right. Most of that miss is from two shifts in SiO₂ between forms of opposite charge, which it made about 2.5 times too large.", "known_error": "In our tests in r²SCAN, a cell about twice as large moved 35 shifts at 16 charged defects by a mean 0.02 eV (1.5% of their mean size) and at most 0.08, and 12 shifts at 6 neutral ones by a mean 0.04 eV (6%) and at most 0.15, at a deep defect in silicon. A cutoff of 600 eV with harder PAW files for the light elements moved 20 shifts by a mean 0.01 eV (0.7%). Like atoms' core levels in the perfect cells differ by up to 0.04 eV, and mostly by under 0.01, so a shift of under 0.1 eV means little. Searching 61 defects again, with three times the random moves, found a lower state at 7 of their 183 stable charges (4%).", "notes": ["In our tests on a few gas molecules, the frozen core of this PAW file for Si made Si 2p shifts about 10% larger than all-electron ΔSCF's in PySCF with bonds to F or Cl, and about 20% with bonds to O.", "In our tests on a few gas molecules, this PAW file for Hf, with its frozen core, made Hf 4f shifts from the HfO₂ molecule's line about 0.3 eV (19%) larger than all-electron ΔSCF's in PySCF.", "In our tests on a few gas molecules, the frozen core of this PAW file for Al put two Al 2p shifts a mean 0.15 eV (12%) off all-electron ΔSCF's in PySCF."], "lines": [{"line": "Si 2p", "atom": "Si1", "which": "the defect's own Si", "neighbours_in_r²SCAN": "3 O at 1.94 Å and 1 Al at 2.37 Å", "Bader_charge_in_r²SCAN_e": 0.58, "against": "the line of Si_Al(+1) in the same crystal", "shift_eV": {"r²SCAN": -5.94, "HSE06": -5.77, "PBEsol": -5.45}, "agreement_between_methods": "The three methods agree on the sign. They span 0.49 eV, or 9% of their mean size.", "parts_in_r²SCAN_eV": {"initial_state": -5.35, "screening": -0.59}, "alignment_and_images_included_in_r²SCAN_eV": -0.87, "reference_sites_in_r²SCAN": [{"neighbours": "6 O at 1.76 to 1.87 Å", "Bader_charge_e": 3.21}]}, {"line": "Hf 4f", "atom": "Hf2", "which": "the defect's own Hf", "neighbours_in_r²SCAN": "6 O at 1.98 to 2.24 Å", "Bader_charge_in_r²SCAN_e": 2.38, "against": "the line of Hf_Al(+1) in the same crystal", "note": "With the hole the far atoms feel only part of the charge that they do of a hole in the perfect crystal (72% in r²SCAN, 73% in HSE06 and 72% in PBEsol). So some charge may have fallen towards that hole, or another final state may lie close by, and this shift is less sure.", "shift_eV": {"r²SCAN": -3.01, "HSE06": -3.0, "PBEsol": -2.83}, "agreement_between_methods": "The three methods agree on the sign. They span 0.18 eV, or 6% of their mean size.", "parts_in_r²SCAN_eV": {"initial_state": -2.62, "screening": -0.39}, "alignment_and_images_included_in_r²SCAN_eV": -0.94, "reference_sites_in_r²SCAN": [{"neighbours": "6 O at 1.97 to 2.12 Å", "Bader_charge_e": 2.6}]}, {"line": "Al 2p", "atom": "Al12", "which": "the Al whose bonds the defect changes most, or one of several such, which is on or near a site of its own, 2.4 Å from the nearest part of the defect", "neighbours_in_r²SCAN": "3 O at 1.79 Å", "Bader_charge_in_r²SCAN_e": 2.38, "against": "the line of Al in the perfect crystal", "shift_eV": {"r²SCAN": -1.74, "HSE06": -1.66, "PBEsol": -1.62}, "agreement_between_methods": "The three methods agree on the sign. They span 0.12 eV, or 7% of their mean size.", "parts_in_r²SCAN_eV": {"initial_state": -1.34, "screening": -0.4}, "alignment_and_images_included_in_r²SCAN_eV": -0.47, "reference_sites_in_r²SCAN": [{"neighbours": "6 O at 1.86 to 1.97 Å", "Bader_charge_e": 2.51}]}], "structure_in_r²SCAN": {"shape": "One Si lies 0.63 Å from a 6-fold site of Al, with 3 O at 1.94 Å and 1 Al at 2.37 Å. One Hf lies 0.57 Å from a 6-fold site of Al, with 6 O at 1.98 to 2.24 Å. Those two atoms are 2.71 Å apart. Of the host's other atoms, these have drawn apart: Al–O from 1.97 to 2.70 Å, Al–O from 1.97 to 2.70 Å and Al–O from 1.97 to 2.70 Å.", "largest_force_eV_per_Å": 0.02, "triplet_above_the_closed_shell_at_this_structure_and_k_point_eV": 3.0, "nearest_and_most_shifted_atoms": {"columns": "atom, x, y and z (Å from the defect's middle), Bader charge (e), and initial-state shift (eV; Al 2p, Hf 4f, O 1s and Si 2p) from its own site in the perfect crystal, or for one of the defect's own atoms from its reference", "rows": ["Si1 0.000 0.000 1.355 +0.58 -5.35", "Hf2 0.000 0.000 -1.355 +2.38 -2.62", "O3 1.924 -0.125 1.547 -1.69 -0.76", "O4 -1.069 -1.605 1.547 -1.69 -0.77", "O5 -0.854 1.729 1.548 -1.69 -0.77", "O6 -1.874 -0.021 -0.709 -1.51 -1.41", "O7 0.919 1.634 -0.709 -1.51 -1.41", "O8 0.956 -1.612 -0.708 -1.51 -1.41", "O9 -1.001 1.440 -2.743 -1.61 -1.00", "O10 -0.745 -1.587 -2.743 -1.61 -1.00", "O11 1.747 0.148 -2.743 -1.61 -1.00", "Al12 0.000 0.000 3.720 +2.38 -1.34", "Al13 -2.497 1.440 -1.498 +2.50 -0.87", "Al14 2.496 1.443 -1.499 +2.50 -0.87", "Al15 0.002 -2.883 -1.499 +2.50 -0.87", "O16 -1.787 0.098 3.752 -1.69 -0.35", "Al17 0.001 0.000 -5.933 +2.51 -1.03", "O18 -0.761 -1.314 5.956 -1.65 -1.31", "O19 -0.758 1.318 5.956 -1.65 -1.32", "O20 1.520 -0.002 5.956 -1.65 -1.32"]}, "references": {"Hf_Al(+1)": "One Hf lies on a 6-fold site of Al, with 6 O at 1.97 to 2.12 Å.", "Si_Al(+1)": "One Si lies on a 6-fold site of Al, with 6 O at 1.76 to 1.87 Å."}, "primitive_cell_Å": ["-4.7596 0.0000 0.0000", "2.3798 -4.1219 0.0000", "-2.3798 1.3740 4.3321"], "supercell_matrix": [[-2, -3, -1], [0, 2, -1], [3, 0, -1]], "nearest_image_Å": 12.7}, "run_times": ["r²SCAN relaxation in VASP, with core levels and a triplet's single point, 3 runs (190 atoms): 410 to 582 s each on 16 vCPUs (AMD EPYC).", "r²SCAN relaxation of the perfect cell in VASP, with core levels and Bader charges (190 atoms): 284 s on 16 vCPUs (AMD EPYC).", "r²SCAN single point in VASP, and its Bader charges in critic2, 4 runs (190 atoms): 226 to 342 s each on 16 vCPUs (AMD EPYC).", "r²SCAN single points without a core hole and with each, in VASP, from a semilocal warm-up, 5 runs (190 atoms): 301 to 740 s each on 16 vCPUs (AMD EPYC, Intel Xeon).", "HSE06 single point without a core hole, in VASP, from a semilocal warm-up, 4 runs (190 atoms): 970 to 1,500 s each on 16 vCPUs (AMD EPYC).", "HSE06 single point with a core hole, in VASP, from a semilocal warm-up, 7 runs (190 atoms): 1,065 to 1,719 s each on 16 vCPUs (AMD EPYC, Intel Xeon).", "PBEsol single points without a core hole and with each, in VASP, from a semilocal warm-up, 5 runs (190 atoms): 177 to 380 s each on 16 vCPUs (AMD EPYC).", "PBEsol single point without a core hole, in VASP, from a semilocal warm-up (190 atoms): 63 s on 16 vCPUs (Intel Xeon)."]}